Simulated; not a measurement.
{"formula": "Cr2Pd8Si", "space_group": "Immm", "property": "magnetic ground state among collinear orders", "method": {"name": "r²SCAN", "program": "dft", "known_error": "On metals of V to Ni other than oxides and halides in our tests, it told rightly whether a magnet has a net moment or is an antiferromagnet in 82 of 96, made strong magnets' net moments 14% too large on average, and gave moments to 13 of 22 that have no magnetic order. Its competing phases and elements may have used any of our builds. Put on one zero, their energies agreed within 0.13 meV per atom in nine of ten, but about one magnetic run in fifty ended in another state."}, "notes": ["The moments are spins alone, and a site's is that within a sphere whose radius is about 0.4 of its atom's shortest bond.", "A label such as Pd2 counts that element's sites, in the structure's order.", "r²SCAN puts the magnetic metals Cr, Fe and Co too low in energy beside many of their compounds, so one that has been made can seem unstable, most of all where that element is among its competing phases.", "Plain r²SCAN's moments in the antiferromagnetic metals that we tested were about right where the measured ones are large, but 1 to 2 μB too high where those are about 2 μB or less. Plain r²SCAN also gives moments, small or large, to many metals that have no magnetic order."], "caution": "Some of these results are doubtful; see the notes after them.", "values": {"magnetic_order": "antiferromagnetic", "kind_of_order_is_decided_in_this_method": true, "net_moment_μB_per_formula_unit": 0.0, "site_moments_μB": {"Cr": [3.39, -3.39], "Pd2": [0.03, -0.03]}, "list_of_orders": [{"order": "the ground state's order (spins opposed in half of the Cr–Cr pairs at 3.91 Å, all at 5.10 Å and none at 5.62 Å)", "energy_meV_per_magnetic_atom": -120}, {"order": "spins opposed in half of the Cr–Cr pairs at 3.91 Å, none at 5.10 Å and none at 5.62 Å", "energy_meV_per_magnetic_atom": -108}, {"order": "spins opposed in half of the Cr–Cr pairs at 3.91 Å, all at 5.10 Å and all at 5.62 Å", "energy_meV_per_magnetic_atom": -104}, {"order": "spins opposed in all of the Cr–Cr pairs at 3.91 Å, none at 5.10 Å and none at 5.62 Å", "energy_meV_per_magnetic_atom": -102}, {"order": "parallel spins", "energy_meV_per_magnetic_atom": 0}]}, "structure": {"cell": {"a": 4.426, "b": 5.638, "c": 13.232}, "sites": [["Cr", "4i", 0, 0, 0.1897], ["Pd", "4g", 0, 0.2479, 0], ["Pd", "4j", 0.5, 0, 0.3149], ["Pd", "8l", 0, 0.2607, 0.3657], ["Si", "2c", 0.5, 0.5, 0]], "relaxed_in": "r²SCAN", "starting_structure": "a calculated one from the Alexandria database"}, "ground_state": {"method": "r²SCAN", "program": "dft", "energy_above_hull_meV_per_atom": 67}, "notes_on_the_results": {"notes": ["By their coarse meshes of k-points, the list's energies can be several meV off.", "Spins are opposed in half of the Cr–Cr pairs at 3.92 Å and in all at 4.43 Å. The spins form (101) layers 1.6 to 2.6 Å apart, two up and two down.", "This is the lowest state found from ten collinear starts. The list's distances and energies, per Cr, are from rougher runs with fewer k-points, on the structure relaxed from parallel spins. With the two compared states relaxed and with the full k-points, this state lies 126 meV per Cr below parallel spins. The list leaves out further states, from −97 up.", "By our own fit to the orders' energies, the Cr–Cr pairs at 3.91 Å favour opposed spins, yet this order has half of them parallel. So a non-collinear order, which this search leaves out, may be lower.", "In its magnetic order, a distortion strains the crystal by up to 0.5% and shifts atoms by up to 0.02 Å, which is averaged out in the structure that is given."]}}